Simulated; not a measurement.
{"formula": "Dy4Ni10Ga21", "space_group": "C2/m", "property": "relaxed structure and formation energy", "method": {"name": "r²SCAN", "program": "our DFT code", "known_error": "On compounds of trivalent lanthanides with 4f in the core in our tests, it missed measured volumes by 1.5% and five formation enthalpies by 0.1 eV per atom on average. Its competing phases and elements may have used any of our builds. Put on one zero, their energies agreed within 0.13 meV per atom in nine of ten, but about one magnetic run in fifty ended in another state."}, "notes": ["A learned potential took the relaxation's first steps, and DFT finished it. No distortion of lower symmetry was looked for, except any that an order of spins or orbitals brings, so the crystal may be unstable against one.", "The hull is built from a list of measured and predicted phases of these elements, in the same method. Most of those were relaxed by a learned potential and then loosely by DFT, which in a few left the potential's cell as it was.", "The states at the Fermi level are averaged over about 0.1 eV.", "A label such as Dy1 counts that element's sites, in the structure's order.", "Our list of phases has no other structure of this formula, so none was compared.", "Dy is calculated as trivalent, with its 4f electrons held in the core, so their moment and levels are left out. Its PAW file is pslibrary's, regenerated with an added f projector that was set by agreement with VASP.", "Holding 4f in the core leaves false steps in formation energy from one lanthanide to the next. The energy above the hull mostly cancels these steps. A frozen 4f shell overstates the lanthanides' contraction."], "values": {"formation_energy_eV_per_atom": -0.539, "energy_above_hull_meV_per_atom": 9, "band_gap_eV": 0.0, "states_at_fermi_level_per_eV_per_atom": 0.28, "unenhanced_sommerfeld_coefficient_mJ_per_K2_per_mol_of_atoms": 0.67, "density_g_per_cm3": 8.52, "volume_Å3_per_atom": 15.04, "magnetic_order_without_4f_moments": "none", "dimensions_of_bonding": 3, "is_polar": false, "nearest_neighbours_Å": {"Ni–Ga": 2.34, "Dy–Ga": 2.86}, "neighbours": {"Dy1 and Dy2": "11 Ga at 2.86 to 3.40 Å and 4 Ni at 2.98 to 3.16 Å", "Ni1 and Ni2": "7 Ga at 2.36 to 2.56 Å, 1 Ni at 2.72 Å and 2 Dy at 2.98 to 3.08 Å", "Ni3": "7 Ga at 2.34 to 2.57 Å and 2 Dy at 3.11 Å", "Ni4": "8 Ga at 2.43 to 2.69 Å and 2 Dy at 3.16 Å", "Ni5": "9 Ga at 2.46 to 2.57 Å and 1 Ni at 2.79 Å", "Ga1": "4 Ni at 2.46 Å and 8 Ga (2 at 2.57, 2 at 2.62 and 4 at 2.90 Å)", "Ga2 and Ga4": "3 Ni at 2.44 to 2.57 Å, 7 Ga at 2.57 to 3.11 Å and 2 Dy at 2.86 Å", "Ga3": "4 Ni (1 at 2.36 and 3 at 2.43 Å), 5 Ga (3 at 2.73 and 2 at 2.85 Å) and 1 Dy at 2.97 Å", "Ga5 and Ga8": "4 Ni at 2.47 to 2.63 Å, 5 Ga at 2.73 to 2.92 Å and 3 Dy at 2.98 to 3.16 Å", "Ga6 and Ga7": "3 Ni at 2.44 to 2.50 Å, 6 Ga at 2.65 to 3.16 Å and 3 Dy at 2.92 to 3.04 Å", "Ga9": "3 Ni (1 at 2.34, 1 at 2.48 and 1 at 2.51 Å), 10 Ga at 2.90 to 3.16 Å and 2 Dy at 3.39 and 3.40 Å", "Ga10": "5 Ni (1 at 2.51, 2 at 2.55 and 2 at 2.56 Å), 6 Ga at 2.78 to 2.98 Å and 2 Dy at 3.15 and 3.18 Å", "Ga11": "4 Ni (1 at 2.51, 2 at 2.52 and 1 at 2.69 Å), 6 Ga at 2.63 to 2.89 Å and 1 Dy at 3.05 Å"}, "lowest_mixture_of_other_formulas": [{"formula": "Ni2Ga3", "space_group": "P-3m1", "share_of_atoms": 0.592, "formation_energy_eV_per_atom": -0.426, "structure_is_from": "the Materials Project"}, {"formula": "DyGa2", "space_group": "P6/mmm", "share_of_atoms": 0.245, "formation_energy_eV_per_atom": -0.769, "structure_is_from": "the Materials Project"}, {"formula": "Dy2Ni3Ga5", "space_group": "Ibam", "share_of_atoms": 0.163, "formation_energy_eV_per_atom": -0.656, "structure_is_from": "Alexandria"}], "energy_above_that_mixture_meV_per_atom": 9}, "structure": {"cell": {"a": 20.736, "b": 4.049, "c": 15.282, "beta": 124.86}, "sites": [["Dy", "4i", 0.2709, 0, 0.6772], ["Dy", "4i", 0.3805, 0, 0.1674], ["Ni", "4i", 0.0015, 0, 0.6848], ["Ni", "4i", 0.153, 0, 0.3894], ["Ni", "4i", 0.2508, 0, 0.8854], ["Ni", "4i", 0.3683, 0, 0.3964], ["Ni", "4i", 0.4761, 0, 0.8941], ["Ga", "2a", 0, 0, 0], ["Ga", "4i", 0.04, 0, 0.8687], ["Ga", "4i", 0.1017, 0, 0.4984], ["Ga", "4i", 0.1131, 0, 0.204], ["Ga", "4i", 0.1261, 0, 0.694], ["Ga", "4i", 0.2032, 0, 0.0033], ["Ga", "4i", 0.2528, 0, 0.2062], ["Ga", "4i", 0.2994, 0, 0.4971], ["Ga", "4i", 0.3831, 0, 0.9472], ["Ga", "4i", 0.4348, 0, 0.7044], ["Ga", "4i", 0.4946, 0, 0.41]], "relaxed_in": "r²SCAN", "before_relaxation": {"source": "a calculated one from the Materials Project", "space_group": "C2/m", "cell": {"a": 20.976, "b": 4.081, "c": 15.531, "beta": 125.03}, "sites": [["Dy", "4i", 0.2706, 0, 0.6764], ["Dy", "4i", 0.3795, 0, 0.1663], ["Ni", "4i", 0.0027, 0, 0.6856], ["Ni", "4i", 0.1529, 0, 0.3893], ["Ni", "4i", 0.2494, 0, 0.8846], ["Ni", "4i", 0.3678, 0, 0.3974], ["Ni", "4i", 0.4757, 0, 0.8941], ["Ga", "2a", 0, 0, 0], ["Ga", "4i", 0.04, 0, 0.8685], ["Ga", "4i", 0.1013, 0, 0.4972], ["Ga", "4i", 0.114, 0, 0.2047], ["Ga", "4i", 0.1271, 0, 0.6944], ["Ga", "4i", 0.2025, 0, 0.0032], ["Ga", "4i", 0.2519, 0, 0.2059], ["Ga", "4i", 0.2999, 0, 0.4984], ["Ga", "4i", 0.3819, 0, 0.9449], ["Ga", "4i", 0.4356, 0, 0.7051], ["Ga", "4i", 0.4934, 0, 0.4091]]}}, "notes_on_the_results": {"notes": ["The formation energy is relative to hcp Dy (taken without spin, though weak 5d moments would lower that metal by about 20 meV per atom in r²SCAN with 4f frozen), ferromagnetic fcc Ni and α-Ga.", "The relaxed crystal is itself among the listed phases, one from the Materials Project, and the Materials Project or the COD lists a sample in its space group.", "No lower state came from starting with parallel spins."]}, "run_times": {"relaxation_and_ground_state": ["The learned potential PET-OMat, first guess at the structure, which DFT may not use (35 atoms): 15 s on 4 vCPUs (Intel Xeon).", "Our DFT code, r²SCAN single point, 5 runs (35 atoms): from 16 s (81 k-points, light settings) to 46 s (192 k-points) on 16 vCPUs, summing to 2.2 min.", "Our DFT code, r²SCAN relaxation (35 atoms, 81 k-points, 5 steps): 30 s on 16 vCPUs (AMD EPYC).", "Our DFT code, r²SCAN single point with band energies (35 atoms, 96 k-points, bands at 131 k-points): 2.6 min on 16 vCPUs (Intel Xeon).", "Together these used 87 vCPU-minutes."]}}